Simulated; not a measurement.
{"material": "P-6m2 LiPd(10-10) on P-6m2 WN(10-10)", "family": "joints between two conductors", "design": {"substrate": "WN", "film": "LiPd", "fit": 1}, "method": "One abrupt interface between two stoichiometric slabs in vacuum, at 0 K, with the film strained to the substrate. Indices are on the axes of each space group's standard setting. Each crystal was relaxed beforehand in r²SCAN+rVV10 in VASP. The learned potential PET-MAD ranked its faces and endings, and with D3 chose the arrangement, and but for magnetic metals and some other magnets set the film's thinning and inner displacements and each slab's far face, which DFT holds as they are. r²SCAN+rVV10 in our DFT code (PAW, 480 eV, dipole correction) relaxed up to 6 Å on each side of the interface, and the same atoms of each slab alone, for up to three pairs of endings. The values are those of the pair with the highest work of separation less the cost of its two cuts, which is the potential's less what the bare slabs gain in DFT. That pair's bare film is then compared, by its shape, with a table, made once beforehand, of the substrates that this library's calculations relaxed for the same cut of its face. Here the most like of them lies clearly above the lowest in a cell that tiles this one, of those with no more paired anions. So the film is also started from that lowest slab, strained to fit, and relaxed and run in the same way as the search's. It ends 0.46 J/m² lower, so the work of separation, the film's bare levels and the contact potential are that film's.", "check_against_measurements": {"summary": "The works were compared with published values for 30 pairs. The 6 pairs of solid elements, whose values rest on estimated surface energies, were 0.27 J/m² off (root mean square), but the 24 of a metal on a carbide, nitride or boride, mostly measured as liquid drops and then raised by 28% (the median by which the solid metals' calculated surface energies exceed their liquids' measured surface tensions), were 1.3 J/m² too high on average, and their differences hardly beat predicting none (1.15 against 1.26 J/m²). The work functions of 41 faces, nearly all of elements, were 0.31 eV off, and 0.11 eV too low on average. Works between other compounds, and the distance, are unchecked. About a fifth of the library was added after this comparison: most of its magnets, ordered alloys and semimetals, every crystal of over 24 atoms, and those with Pr, Nd or a noble gas.", "properties": {"work of separation": {"bar": "missed, with an error in a change of 1.18 J/m², against a bar of 0.45 and 1.44 for predicting no change", "least_change_taken_as_resolved": "1.45 J/m²"}, "contact potential": {"bar": "missed, with an error in a change of 0.41 eV, against a bar of 0.30 and 0.82 for predicting no change", "least_change_taken_as_resolved": "0.45 eV"}}}, "warnings": ["Nothing tests how far the two crystals would react in time, or whether this interface could be grown. Other faces, endings or oxygen contents can give very different values."], "caution": "Some of these results are doubtful; see the notes after them.", "substrate": {"formula": "WN", "space_group": "P-6m2", "lattice_lengths_A": [2.845, 2.845, 2.888], "face": "(10-10)", "cells_in_the_ending": 1, "outer_planes_before_relaxing": "N, W at 0.8 Å, N at 2.5 Å", "on_the_relaxed_bare_face": "each element's outermost atom lies at a depth of 0.0 Å for N and 0.7 Å for W", "bare_work_function_eV": 5.09}, "film": {"formula": "LiPd", "space_group": "P-6m2", "lattice_lengths_A": [2.76, 2.76, 4.127], "face": "(10-10)", "cells_in_the_ending": 1, "outer_planes_before_relaxing": "Pd, Li at 0.8 Å, Pd at 2.4 Å", "on_the_relaxed_bare_face": "each element's outermost atom lies at a depth of 0.0 Å for Li and 1.1 Å for Pd", "note": "The lattice lengths are the unstrained crystal's, and the bare levels the strained film's.", "bare_work_function_eV": 3.11}, "fit": "3 cells of LiPd(10-10) on 4 of WN(10-10), with [0001] along [1-21-3], in 32.9 Å² and 70 atoms; the film is strained by −1.2% and −2.7% in the plane and +1.6% along its normal", "values": {"work_of_separation_J_per_m2": 1.68, "shortest_distance_across_A": 2.0, "contact_potential_eV": -1.97}, "standard_errors": {}, "definitions": {"work_of_separation_J_per_m2": "The energy to part the interface into two relaxed slabs, with the film still strained.", "shortest_distance_across_A": "The shortest distance between an atom of the substrate and one of the film.", "contact_potential_eV": "The film's work function less the substrate's, on the bare faces that join."}, "search": ["the learned potential PET-MAD, with D3's dispersion, relaxed 32 placings, and has a work of separation of 2.04 J/m² for this one, against its own bare slabs", "WN ends, before relaxing and in one cell of its face, in N, W at 0.8 Å, N at 2.5 Å", "LiPd ends, before relaxing and in one cell of its face, in Pd, Li at 0.8 Å, Pd at 2.4 Å"], "other_endings": [], "bonding": "shortest distance across 2.00 Å (Li–N, the film's atom first); contacts within 1.17 times their covalent radii and 0.7 Å of both atoms' shortest: Li–N 3.0 per nm² at 2.00 Å, Pd–N 6.1 per nm² at 2.07 Å, Pd–W 3.0 per nm² at 2.69 Å", "structure": {"cell_A": [[2.845, 2.888, 0.0], [-5.69, 5.776, 0.0], [0.0, 0.0, 36.0]], "symbols": "W N W N W N W N W N W N W N W N W N W N W N W N W N W N W N W N W N W N W N W N Li Pd Li Pd Li Pd Li Pd Li Pd Li Pd Li Pd Li Pd Li Pd Li Pd Li Pd Li Pd Li Pd Li Pd Li Pd", "substrate_atoms": 40, "positions_from_the_learned_potential_A": [[0.0, 5.77, 6.52], [-1.42, 4.33, 7.23], [-1.42, 2.89, 8.88], [-0.0, 4.33, 9.73], [-2.84, 2.89, 11.36], [-1.42, 4.33, 12.18], [-1.44, 2.88, 13.82], [-0.01, 4.32, 14.6], [-0.01, 5.77, 16.25], [-1.42, 4.31, 16.95], [-2.84, 5.77, 6.52], [-1.42, 7.22, 7.23], [-1.42, 5.77, 8.88], [-2.85, 4.33, 9.73], [-2.84, 5.78, 11.36], [-1.42, 7.22, 12.18], [-1.41, 5.78, 13.83], [-2.84, 4.34, 14.61], [-2.84, 5.76, 16.31], [-1.42, 7.21, 16.98], [-2.84, 8.66, 6.52], [-4.27, 7.22, 7.23], [-4.27, 5.77, 8.88], [-2.85, 7.22, 9.73], [-5.69, 5.78, 11.36], [1.42, 1.44, 12.18], [-4.28, 5.77, 13.83], [-2.85, 7.21, 14.61], [-2.84, 8.65, 16.25], [-4.27, 7.21, 16.95], [0.0, 2.89, 6.52], [1.42, 4.33, 7.23], [1.42, 2.89, 8.88], [-0.0, 1.45, 9.73], [0.0, 2.89, 11.36], [1.42, 4.33, 12.18], [1.43, 2.89, 13.82], [0.0, 1.46, 14.6], [0.0, 2.88, 16.28], [1.42, 4.32, 16.93], [1.37, 4.28, 29.48], [0.9, 1.87, 28.47], [2.32, 3.32, 26.96], [-0.05, 2.83, 26.07], [1.37, 4.28, 24.52], [0.88, 1.88, 23.66], [2.28, 3.35, 21.99], [-0.05, 2.83, 21.19], [-2.41, 8.12, 19.65], [0.95, 1.84, 18.94], [-0.53, 6.2, 29.48], [-1.0, 3.8, 28.47], [0.42, 5.24, 26.96], [-1.95, 4.76, 26.07], [-0.53, 6.2, 24.52], [-1.0, 3.79, 23.66], [0.45, 5.2, 21.96], [-1.95, 4.75, 21.34], [1.39, 4.29, 18.94], [-1.02, 3.86, 18.94], [-2.42, 8.13, 29.48], [-2.9, 5.72, 28.47], [-1.47, 7.17, 26.96], [-3.84, 6.68, 26.07], [-2.43, 8.13, 24.52], [-2.9, 5.72, 23.7], [-1.47, 7.15, 22.1], [-3.85, 6.7, 21.35], [-0.53, 6.23, 19.61], [-2.89, 5.73, 19.06]], "relaxed_positions_A": [[0.0, 5.77, 6.52], [-1.42, 4.33, 7.23], [-1.42, 2.89, 8.88], [-0.0, 4.33, 9.73], [-2.84, 2.89, 11.36], [-1.42, 4.33, 12.18], [-1.43, 2.88, 13.84], [-0.01, 4.31, 14.6], [-0.0, 5.77, 16.25], [-1.43, 4.34, 16.97], [-2.84, 5.77, 6.52], [-1.42, 7.22, 7.23], [-1.42, 5.77, 8.88], [-2.85, 4.33, 9.73], [-2.84, 5.78, 11.36], [-1.42, 7.22, 12.18], [-1.42, 5.77, 13.84], [-2.84, 4.34, 14.61], [-2.84, 5.77, 16.29], [-1.42, 7.22, 17.02], [-2.84, 8.66, 6.52], [-4.27, 7.22, 7.23], [-4.27, 5.77, 8.88], [-2.85, 7.22, 9.73], [-5.69, 5.78, 11.36], [1.42, 1.44, 12.18], [-4.27, 5.78, 13.84], [-2.85, 7.21, 14.61], [-2.84, 8.66, 16.25], [-4.26, 7.21, 16.97], [0.0, 2.89, 6.52], [1.42, 4.33, 7.23], [1.42, 2.89, 8.88], [-0.0, 1.45, 9.73], [0.0, 2.89, 11.36], [1.42, 4.33, 12.18], [1.43, 2.89, 13.84], [0.01, 1.47, 14.6], [-0.0, 2.89, 16.3], [1.42, 4.33, 16.96], [1.37, 4.28, 29.54], [0.9, 1.88, 28.53], [2.32, 3.32, 27.02], [-0.05, 2.84, 26.13], [1.37, 4.28, 24.58], [0.89, 1.88, 23.7], [2.27, 3.36, 22.02], [-0.05, 2.83, 21.22], [-2.41, 8.12, 19.62], [0.95, 1.84, 18.95], [-0.53, 6.21, 29.54], [-1.0, 3.8, 28.53], [0.42, 5.24, 27.02], [-1.95, 4.76, 26.13], [-0.53, 6.2, 24.58], [-0.99, 3.79, 23.7], [0.46, 5.2, 22.0], [-1.94, 4.77, 21.37], [1.38, 4.3, 18.96], [-1.02, 3.86, 18.95], [-2.42, 8.13, 29.54], [-2.9, 5.73, 28.53], [-1.47, 7.17, 27.02], [-3.84, 6.69, 26.13], [-2.43, 8.13, 24.58], [-2.9, 5.72, 23.73], [-1.47, 7.16, 22.13], [-3.85, 6.68, 21.37], [-0.53, 6.24, 19.6], [-2.89, 5.73, 18.98]], "largest_force_eV_per_A": 0.034}, "notes_on_the_results": {"warnings": ["Alone, the slab of LiPd has rearranged, moving an atom of Li by 2.3 Å. Its bare levels are that slab's, and the work is measured against it.", "The joined cell is the search's own, and wasn't started again from the lower bare film, so it may not be the lowest. A lower one would have a higher work, and could have another line-up and dipole.", "The comparison with measurements had each search's own bare slabs and joined cell, so it doesn't test a work that is found this way."]}, "run_times": ["structure search with the learned potential PET-MAD and D3 (70 atoms): 83 s on 16 vCPUs (AMD EPYC).", "r²SCAN+rVV10 relaxation of a slab in our DFT code, 3 runs (30 to 70 atoms): 32 to 166 s each on 16 vCPUs (AMD EPYC, Intel Xeon).", "r²SCAN+rVV10 single point of a slab in our DFT code, 3 runs (30 to 70 atoms): 33 to 101 s each on 16 vCPUs (AMD EPYC, Intel Xeon).", "r²SCAN+rVV10 relaxation of the film that starts from the table's slab in our DFT code (30 atoms): 120 s on 16 vCPUs (Intel Xeon).", "r²SCAN+rVV10 single point of the film that starts from the table's slab in our DFT code (30 atoms): 52 s on 16 vCPUs (Intel Xeon)."]}